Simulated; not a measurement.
{"formula": "BaAl2(P2O7)2", "space_group": "P-1", "property": "point defect", "of": {"defect": "Mg on Al's site"}, "method": {"name": "HSE06 supercell at one k-point, with the atoms held where r²SCAN left them after a search in PBEsol, and corrected for its size", "program": "VASP 6.6.1, with our DFT code for the band gap and the permittivities, and pydefect 0.10.1 for the correction", "known_error": "Only two deep acceptors' levels were checked, which were 0.06 and 0.13 eV deeper than measured; it binds localised holes less deeply than our study in r²SCAN, by up to 2 eV in the widest gaps."}, "notes": ["Charges from +1 to −1 were calculated, in a supercell of 84 atoms whose images lie 9.6 Å apart. There, at one mean-value k-point, away from Γ, VASP relaxed ten defect structures with PBEsol, and then, with r²SCAN, the best at each charge that the defect held. A relaxation stops, often at its first step in the second functional, once it is predicted to gain under 4 meV more in the first or 8 meV in the second, and that gain is counted. One that runs out of steps may have up to 50 meV left. The size correction (after Kumagai and Oba) uses a static permittivity of 5.5 to 7.7 by axis.", "Only the nearest neighbours are listed, so longer bonds may be left out.", "The remaining notes are on the crystal's structure and ground state.", "The gap in r²SCAN is typically 20 to 30% too narrow, by our tests."], "caution": "Some of these results are doubtful; see the notes after them.", "values": {"host_band_gap_eV": 7.47, "stable_charges": [0, -1], "further_charges_may_be_stable": true, "transition_levels": [{"charges": "0/-1", "above_valence_band_eV": 0.74, "below_conduction_band_eV": 6.74}]}, "structure": {"cell": {"a": 6.041, "b": 6.088, "c": 7.778, "alpha": 96.59, "beta": 102.3, "gamma": 104.67}, "sites": [["Ba", "1a", 0, 0, 0], ["Al", "2i", 0.3775, 0.6907, 0.2293], ["P", "2i", 0.1808, 0.4648, 0.8073], ["P", "2i", 0.4881, 0.2444, 0.3372], ["O", "2i", 0.0747, 0.6762, 0.2627], ["O", "2i", 0.2259, 0.6382, 0.9772], ["O", "2i", 0.2464, 0.6144, 0.6593], ["O", "2i", 0.3238, 0.3692, 0.2371], ["O", "2i", 0.3328, 0.3001, 0.8288], ["O", "2i", 0.4293, 0.0077, 0.2225], ["O", "2i", 0.4789, 0.2409, 0.5271]], "relaxed_in": "r²SCAN", "starting_structure": "a guess, made by putting other elements into another crystal's structure, and relaxing or resizing it with learned potentials"}, "ground_state": {"method": "r²SCAN", "program": "our DFT code", "energy_above_hull_meV_per_atom": 0, "magnetic_order": "none"}, "notes_on_the_results": {"notes": ["VASP then ran HSE06 on two of the defect's structures and on the perfect cell, with the atoms held. Those are the states that were stable in r²SCAN or might become so, and the hybrid hasn't tested any other charge. The valence-band top is the perfect cell's highest level, moved by r²SCAN's step from its k-point to the true top, and the gap of 7.5 eV is HSE06's by our DFT code.", "As the Fermi level rises through the gap, the defect's charge goes from 0 to −1. (0/−1) lies 0.74 eV above the valence-band top and 6.74 eV below the conduction-band bottom. No positive state was found to be stable in the gap (but no starting structure put a second hole into the first one's distortion).", "Counting from the valence-band top, the study from r²SCAN's energies, in the same gap, has (0/−1) at 1.85 eV. That study's energy at a charge of 0 isn't plain r²SCAN's, whose self-interaction tends to spread a carrier. The trapped hole's energy is taken from its orbital, as calculated in the same structure without that carrier.", "At a charge of −1, it has 6 O at 1.98 to 2.07 Å, where Al had 6 O at 1.86 to 1.93 Å. At a charge of 0, with one unpaired electron and 65% of the atoms' spin on one O, it has 6 O at 1.96 to 2.14 Å, where Al had 6 O at 1.86 to 1.93 Å.", "With self-interaction taken out, the study in r²SCAN traps a hole 1.85 eV from the valence-band top, at a charge of 0. Methods can differ by half an eV or more on such a carrier, even on one structure.", "HSE06 often makes so wide a gap too narrow, by a few tenths of an eV or, in the widest, by over 2 eV, so levels may lie further from one edge or both than is given, and one just inside the true gap may be missed."]}, "run_times": {"this_property": ["Our DFT code, r²SCAN single point (21 atoms, 45 k-points): 14 s on 4 vCPUs (AMD EPYC).", "Our DFT code, HSE06 single point with band energies (21 atoms, 18 k-points, bands at 2 k-points): 75 s on 16 vCPUs (AMD EPYC).", "Our DFT code, r²SCAN single point with band energies (21 atoms, 80 k-points, bands at 4 k-points): 8 s on 16 vCPUs (AMD EPYC).", "Our DFT code, r²SCAN DFPT Γ-point phonons, permittivity and Born charges with their ground state (21 atoms, 45 k-points, further k-points of its own for the field's response): 46 s on 16 vCPUs (AMD EPYC).", "pydefect, finite-size charge corrections, 19 runs: 2 to 5 s each on 4 vCPUs (AMD EPYC), summing to 55 s.", "Its runs, timed or not, include those on the perfect crystal, and the semilocal search for the defect's structures."]}}